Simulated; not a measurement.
{"formula": "MoCr2Pt9", "space_group": "P4/mmm", "property": "magnetocrystalline anisotropy and orbital moments", "method": {"name": "r²SCAN with spin–orbit coupling, in the projected form, by second variation, summed by tetrahedra", "program": "dft", "known_error": "On 20 ferromagnetic metals in our tests, given their measured structures and orders, it had the measured easy direction for 16 and the anisotropy constant within a factor of two for 10, but another order can reverse its sign. r²SCAN has no unique form for spins that can tilt. On 60 random magnets with small cells, in the DFT code but with smearing, older PAW data and coarser k-meshes, the spin–orbit part in its multicollinear form, which we trust less, differed from the projected form's by a median of 21%, and had the other sign for 6. In the projected form, second variation came within 10% of self-consistent runs for 56 of the 58 of those that had both."}, "notes": ["With so heavy an element, second variation can be a third off a self-consistent result.", "The anisotropy is for 0 K, and includes the dipolar energy. We haven't tested the orbital moments against measurements.", "An element's sites are numbered as they come in the structure.", "The remaining notes are on the crystal's structure and ground state.", "r²SCAN puts the magnetic metals Cr, Fe and Co too low in energy beside many of their compounds, so one that has been made can seem unstable, most of all where that element is among its competing phases.", "r²SCAN can give a metal moments that are too large, or that the real one lacks, and can choose the wrong order."], "values": {"anisotropy_constant_MJ_per_m3": -1.54, "anisotropy_energy_meV_per_magnetic_atom": -0.87, "easy_plane_at_right_angles_to": "c", "direction_is_clear_of_the_k_point_error": true, "field_that_turns_it_out_of_the_plane_T": 8.1, "spin_magnetisation_T": 0.48, "orbital_moments_μB": {"spins along c": {"Mo": 0.012, "Cr": 0.115, "Pt1": 0.013, "Pt2": 0.069, "Pt3": 0.078}, "spins along a": {"Mo": 0.013, "Cr": 0.114, "Pt1": 0.017, "Pt2": 0.083, "Pt3": 0.06}}}, "structure": {"cell": {"a": 3.913, "c": 11.76}, "sites": [["Mo", "1a", 0, 0, 0], ["Cr", "2g", 0, 0, 0.3385], ["Pt", "1c", 0.5, 0.5, 0], ["Pt", "2e", 0, 0.5, 0.5], ["Pt", "2h", 0.5, 0.5, 0.333], ["Pt", "4i", 0, 0.5, 0.1649]], "relaxed_in": "r²SCAN", "starting_structure": "a calculated one from the Alexandria database"}, "ground_state": {"method": "r²SCAN", "program": "dft", "energy_above_hull_meV_per_atom": 19, "magnetic_order": "ferromagnetic"}, "notes_on_the_results": {"notes": ["Spin–orbit coupling is added to the collinear state by second variation. In r²SCAN the spin moments within atomic spheres are Mo 0.76, Cr 3.24, Pt2 −0.05, Pt3 −0.06 μB. The magnetic atoms are taken to be those of Cr.", "The spins lie in the plane at right angles to c. Along c they cost 0.87 meV per magnetic atom more, so K = −1.54 MJ/m³, to within about 0.30 from the k-points and how they are summed.", "In meV per magnetic atom, the energy along a less that along c is made of −0.53 from spin–orbit coupling in second variation with smearing, −0.33 from removing the smearing and −0.01 from the dipolar fields between the atoms (without a sample's shape). Half the change in each element's spin–orbit energy is Mo +0.00, Cr +0.00, Pt −0.80. That splits what two elements cause together equally between them, and would add up to the first part if second order were exact. Here the shares add up to −0.79, which is far from it, so they are at best a rough guide to which element causes the anisotropy.", "Orbital moments are means over a site's atoms, projected on orthogonalised (Löwdin) atomic orbitals, in second variation, and positive where parallel to the atom's spin.", "As a magnet it has no easy axis, and so no magnetic hardness.", "The dipolar part is summed over the spin density of the run without spin–orbit coupling. It leaves out each atom's field on itself, taking an atom to be all the points that lie nearest to it.", "In its projected form, r²SCAN sees the spin density only along the direction that is being tested, so a tilt of the spins away from that direction has no exchange field.", "By the DFT code's own check, second variation's spin–orbit part may be off even in sign, through terms of higher order in the coupling or too coarse a k-mesh.", "The finest k-mesh has 5,400 points. The directions' energies are summed on it by tetrahedra, which have no smearing but converge more slowly with the k-mesh. The density, the spin and orbital moments and the elements' shares have a Gaussian smearing of 0.1 eV. The PAW data and the cutoff, of 627 eV, are the defaults of the DFT code."]}, "run_times": {"this_property": ["r²SCAN single point (12 atoms, 200 k-points, spin-polarised): 32 s on 4 vCPUs (Intel Xeon).", "NumPy and SciPy, dipolar sum over the spin density: 8 s on 4 vCPUs (Intel Xeon).", "r²SCAN single point with force-theorem magnetic anisotropy, continued from the converged state, 2 runs (12 atoms, 200 k-points, spin-polarised): 5.0 min (1,600-point k-mesh for the non-self-consistent bands) and 9.7 min (5,400-point k-mesh for the non-self-consistent bands) on 4 vCPUs (Intel Xeon).", "Together these used 61 vCPU-minutes."]}}